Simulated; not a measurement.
{"formula": "TiSi2", "space_group": "Fddd", "property": "the elastic constants, and the bulk, shear and Young's moduli", "method": {"name": "small strains, starting from the crystal as relaxed in r²SCAN", "program": "our DFT code", "run_in": "r²SCAN", "as_run": ["Our DFT code strained the relaxed crystal, in r²SCAN."], "in_general": "The cell is strained slightly along each independent direction, its atoms are relaxed, and the elastic constants are read from the stresses, in the ground state's own method and magnetic order. The moduli are Hill's means for a dense polycrystal at 0 K. They say how a perfect crystal gives at first, and nothing of when it yields or breaks. Our DFT code, VASP or ABINIT gives the forces and stresses, and our own scripts fit the constants to them. Outside our DFT code they also relax the atoms, and they correct VASP's stress for its cutoff."}, "notes": ["Our DFT code strained the relaxed crystal, in r²SCAN."], "structure": {"origin_choice": 2, "cell": {"a": 4.777, "b": 8.228, "c": 8.523}, "sites": [["Ti", "8a", 0.125, 0.125, 0.125], ["Si", "16f", 0.125, 0.4624, 0.125]], "relaxed_in": "r²SCAN", "starting_structure": "a measured one from the Crystallography Open Database"}, "values": {"bulk_modulus_in_GPa": 149, "shear_modulus_in_GPa": 122, "Young's_modulus_in_GPa": 288}, "notes_on_the_results": {"notes": ["Elastic constants in GPa (atoms relaxed under strains of about 2%, x along a and y in the plane of a and b): C₁₁ = 339, C₁₂ = 22.1, C₁₃ = 86.8, C₂₂ = 329, C₂₃ = 25.3, C₃₃ = 428, C₄₄ = 78.8, C₅₅ = 113, C₆₆ = 122.", "A polycrystal, by Hill's mean: bulk modulus 149 GPa, shear modulus 122 GPa, Young's modulus 288 GPa, Poisson's ratio 0.18."]}, "run_times": {"this_calculation": ["Our DFT code, r²SCAN relaxation in a fixed cell for the elastic constants, 6 runs (6 atoms, 14×14×14 k-mesh): from 23 s to 56 s (both of those: 4 steps) on 16 vCPUs, summing to 3.7 min."]}}